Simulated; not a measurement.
{"formula": "TaMnFeSn", "space_group": "F-43m", "property": "relaxed structure and formation energy", "method": {"name": "r²SCAN", "program": "dft", "known_error": "On magnetic metals in our tests, it missed measured formation enthalpies by 0.08 eV per atom and volumes by 2% on average. Its competing phases and elements may have used any of our builds. Put on one zero, their energies agreed within 0.13 meV per atom in nine of ten, but about one magnetic run in fifty ended in another state."}, "notes": ["A learned potential took the relaxation's first steps, and DFT finished it. No distortion of lower symmetry was looked for, except any that an order of spins or orbitals brings, so the crystal may be unstable against one.", "The values with spin–orbit coupling rest on a further run, with no atom moved and the spins started along c. All the others leave it out.", "The hull is built from a list of measured and predicted phases of these elements, in the same method. Most of those were relaxed by a learned potential and then loosely by DFT, which in a few left the potential's cell as it was.", "In our tests the cohesive energies of 22 transition metals missed by 0.4 eV per atom on average, and a compound carries its elements' errors in proportion.", "The states at the Fermi level are averaged over about 0.1 eV.", "Our list of phases has no other structure of this formula, so none was compared.", "r²SCAN puts the magnetic metals Cr, Fe and Co too low in energy beside many of their compounds, so one that has been made can seem unstable, most of all where that element is among its competing phases. In our tests, the formation energies of CoSb, Co₂P, Zr₂Co, HfCo₂, FeGe, FeSi and Cr₃Si lay about 0.1 to 0.2 eV per atom above measured ones, but those of Pt's alloys with Cr or Fe (CrPt₃, FePt, FePt₃ and Fe₃Pt) lay about as far below. r²SCAN puts grey tin, the reference for Sn, about 0.1 eV per atom too far below white tin, the metal (against the real difference in Mehl et al., arXiv:2010.07168). So a metal's formation energy can be about 0.1 eV too high for each Sn atom, as our fit to measured intermetallics also finds, with a wide scatter. That changes its energy above the hull only where elemental Sn is a competing phase.", "r²SCAN can give a metal moments that are too large, or that the real one lacks, and can choose the wrong order."], "caution": "Some of these results are doubtful; see the notes after them.", "values": {"formation_energy_eV_per_atom": 0.026, "energy_above_hull_meV_per_atom": 111, "cohesive_energy_eV_per_atom": 4.75, "band_gap_eV": 0.0, "states_at_fermi_level_per_eV_per_atom": 0.37, "unenhanced_sommerfeld_coefficient_mJ_per_K2_per_mol_of_atoms": 0.88, "density_g_per_cm3": 11.19, "volume_Å3_per_atom": 15.22, "magnetic_order": "antiferromagnetic", "kind_of_order_is_decided_in_this_method": true, "net_moment_μB_per_formula_unit": 0.0, "formation_energy_with_spin_orbit_eV_per_atom": 0.027, "band_gap_with_spin_orbit_eV": 0.0, "states_at_fermi_level_with_spin_orbit_per_eV_per_atom": 0.38, "dimensions_of_bonding": 3, "is_polar": false, "nearest_neighbours_Å": {"Fe–Sn": 2.7, "Ta–Mn": 2.7}, "neighbours": {"Ta": "4 Mn at 2.70 Å, 4 Fe at 2.70 Å and 6 Sn at 3.12 Å", "Mn": "4 Ta at 2.70 Å, 4 Sn at 2.70 Å and 6 Fe at 3.12 Å", "Fe": "4 Sn at 2.70 Å, 4 Ta at 2.70 Å and 6 Mn at 3.12 Å", "Sn": "4 Fe at 2.70 Å, 4 Mn at 2.70 Å and 6 Ta at 3.12 Å"}, "lowest_mixture_of_other_formulas": [{"formula": "Ta3MnFe8", "space_group": "R3m", "share_of_atoms": 0.375, "formation_energy_eV_per_atom": -0.101, "structure_is_from": "Alexandria"}, {"formula": "TaMn", "space_group": "Pm-3m", "share_of_atoms": 0.312, "formation_energy_eV_per_atom": -0.131, "structure_is_by_analogy": true}, {"formula": "Sn", "share_of_atoms": 0.208}, {"formula": "Mn3Sn2", "space_group": "Pnma", "share_of_atoms": 0.104, "formation_energy_eV_per_atom": -0.062, "structure_is_from": "the Materials Project"}], "energy_above_that_mixture_meV_per_atom": 111}, "structure": {"cell": {"a": 6.245}, "sites": [["Ta", "4a", 0, 0, 0], ["Mn", "4c", 0.25, 0.25, 0.25], ["Fe", "4d", 0.75, 0.75, 0.75], ["Sn", "4b", 0.5, 0.5, 0.5]], "relaxed_in": "r²SCAN", "before_relaxation": {"source": "a calculated one from the Open Quantum Materials Database", "space_group": "F-43m", "cell": {"a": 6.127}, "sites": [["Ta", "4a", 0, 0, 0], ["Mn", "4c", 0.25, 0.25, 0.25], ["Fe", "4d", 0.75, 0.75, 0.75], ["Sn", "4b", 0.5, 0.5, 0.5]]}}, "notes_on_the_results": {"notes": ["The formation energy is relative to bcc Ta, antiferromagnetic δ-Mn (lower in r²SCAN than its usual form), ferromagnetic bcc Fe and grey Sn.", "In its magnetic order, a distortion strains the crystal by up to 1.1%, which is averaged out in the structure that is given."]}, "run_times": {"relaxation_and_ground_state": ["The learned potential PET-OMat, first guess at the structure, which DFT may not use (4 atoms): 10 s on 4 vCPUs (AMD EPYC).", "r²SCAN single point, 2 runs (4 atoms, spin-polarised): 11 s (6×6×6 k-mesh) and 14 s (8×8×8 k-mesh, light settings) on 4 vCPUs (Intel Xeon).", "r²SCAN relaxation (4 atoms, 9×9×9 k-mesh, spin-polarised, 5 steps): 10 s on 4 vCPUs (AMD EPYC).", "r²SCAN relaxation, 3 runs (spin-polarised): from 9 s (8 atoms, 338 k-points, 6 steps) to 13 s (8 atoms, 294 k-points, 5 steps) on 16 vCPUs (AMD EPYC), summing to 32 s.", "r²SCAN single point, 11 runs (spin-polarised): from 10 s (4 atoms, 8×8×8 k-mesh, light settings) to 40 s (16 atoms, 128 k-points, light settings) on 4 vCPUs, summing to 4.1 min.", "r²SCAN single point with band energies (8 atoms, 720 k-points, bands at 186 k-points, spin-polarised): 28 s on 16 vCPUs (AMD EPYC).", "r²SCAN single point with density of states (8 atoms, 245 k-points, 1,960-point k-mesh for the density of states, spin-polarised): 22 s on 16 vCPUs (AMD EPYC).", "r²SCAN+SOC single point with density of states (8 atoms, 245 k-points, 1,960-point k-mesh for the density of states): 36 s on 16 vCPUs (AMD EPYC).", "Together these used 51 vCPU-minutes."]}}